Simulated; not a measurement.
{"formula": "ZrTi3Au4", "space_group": "P4mm", "property": "electric field gradients and quadrupole couplings", "method": {"name": "r²SCAN", "program": "dft", "known_error": "These runs use's own PAW data, which differ from the ground state's."}, "notes": ["The gradients are for atoms at rest. Vzz is the tensor's principal value of largest size. A coupling is the size of eQVzz/h, for the isotope's tabulated quadrupole moment Q (Stone, IAEA, INDC(NDS)-0833, 2021). A site's number counts its element's sites in the structure's order.", "Spin–orbit coupling is left out, which can move the gradients at and beside Au. In our tests it moved some heavy elements' by next to nothing, and Bi's in Bi₂Se₃ by over half."], "caution": "Some of these results are doubtful; see the notes after them.", "values": {"sites": {"Zr": {"Vzz_1e21_V_per_m2": 4.0, "asymmetry": 0.0, "isotope": "91Zr", "quadrupole_coupling_size_MHz": 17.0, "highest_NQR_line_MHz": 5.11}, "Ti1": {"Vzz_1e21_V_per_m2": 1.96, "asymmetry": 0.0, "isotope": "49Ti", "quadrupole_coupling_size_MHz": 11.7, "highest_NQR_line_MHz": 2.51}, "Ti2": {"Vzz_1e21_V_per_m2": 2.26, "asymmetry": 0.38, "isotope": "49Ti", "quadrupole_coupling_size_MHz": 13.5, "highest_NQR_line_MHz": 2.85}, "Au1": {"Vzz_1e21_V_per_m2": -18.2, "asymmetry": 0.0, "Vzz_axis": "along c", "isotope": "197Au", "quadrupole_coupling_size_MHz": 241, "highest_NQR_line_MHz": 120}, "Au2": {"Vzz_1e21_V_per_m2": -19.8, "asymmetry": 0.0, "Vzz_axis": "along c (towards a neighbouring Ti)", "isotope": "197Au", "quadrupole_coupling_size_MHz": 262, "highest_NQR_line_MHz": 131}, "Au3": {"Vzz_1e21_V_per_m2": -18.3, "asymmetry": 0.46, "Vzz_axis": "along c (towards a neighbouring Ti)", "isotope": "197Au", "quadrupole_coupling_size_MHz": 241, "highest_NQR_line_MHz": 125}}}, "structure": {"cell": {"a": 4.789, "c": 6.153}, "sites": [["Zr", "1a", 0, 0, 0], ["Ti", "1b", 0.5, 0.5, 0.0074], ["Ti", "2c", 0.5, 0, 0.2839], ["Au", "1a", 0, 0, 0.498], ["Au", "1b", 0.5, 0.5, 0.5008], ["Au", "2c", 0.5, 0, 0.7694]], "relaxed_in": "r²SCAN", "starting_structure": "a calculated one from the Open Quantum Materials Database"}, "ground_state": {"method": "r²SCAN", "program": "dft", "energy_above_hull_meV_per_atom": 40, "magnetic_order": "none"}, "notes_on_the_results": {"notes": ["By Löwdin's projections in the DFT code, Au1's d orbitals hold 9.58 electrons, and dxy + dx²−y² − (dxz + dyz)/2 − dz² is +0.03, with z along the axis of Vzz; Au2's d orbitals hold 9.60 electrons, and dxy + dx²−y² − (dxz + dyz)/2 − dz² is +0.02, with z along the axis of Vzz; Au3's d orbitals hold 9.58 electrons, and dxy + dx²−y² − (dxz + dyz)/2 − dz² is +0.02, with z along the axis of Vzz. These counts move charge from anions to cations, so they compare only between sites with like neighbours, and to about 0.03 electron. A positive imbalance makes Vzz more positive, but uneven p orbitals, which aren't counted, often outweigh it.", "The gradient at Au1, Au2 and Au3 is less sure than the known error says. Those of linear gold(I) were 11 to 38% too small, and those of square-planar gold(III) up to 1.9 mm/s off, most of all where the measured one is near zero.", "At Zr, Ti1 and Ti2, a coarser mesh of k-points may change the gradient by up to a quarter, or by 0.04 × 10²¹ V/m² where it is small."]}, "run_times": {"this_property": ["r²SCAN single point with electric field gradients (8 atoms, 2,800 k-points): 1.8 min on 4 vCPUs (Intel Xeon).", "r²SCAN single point with electric field gradients on a coarser k-mesh as a check (8 atoms, 1,372 k-points): 42 s on 4 vCPUs (Intel Xeon).", "r²SCAN single point (8 atoms, 640 k-points): 48 s on 4 vCPUs (AMD EPYC).", "Together these used 13 vCPU-minutes."]}}